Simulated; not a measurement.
{"formula": "Sr2MgP2", "space_group": "Cmc2_1", "property": "large polarons", "method": {"name": "r²SCAN+rVV10, by Fröhlich's model and Feynman's solution of it, from the band masses, the Born charges and the vibrations at Γ, with the response to a field in r²SCAN", "program": "dft", "known_error": "In our tests on six simple semiconductors and halides, the electrons' coupling lay within 20% of the value that follows from measurements in five (listed by Devreese, arXiv:cond-mat/0004497) and was half of it in CuCl (whose measured phonon we took from memory), and holes, edges of d or f bands and compounds of Pb, Bi or Po weren't tested."}, "notes": ["Masses are in electron masses, at the polar phonons' energy from each band edge, and α is the Fröhlich coupling. The model leaves out short-range forces, which can trap a carrier whatever its α.", "Here k is in the reciprocal vectors of the cell that is given.", "The remaining notes are on the crystal's structure and ground state.", "The gap in r²SCAN+rVV10 is typically 20 to 30% too narrow, by our tests."], "structure": {"cell": {"a": 4.321, "b": 16.373, "c": 7.532}, "sites": [["Sr", "4a", 0, 0.0386, 0], ["Sr", "4a", 0, 0.2038, 0.3342], ["Mg", "4a", 0, 0.4052, 0.1474], ["P", "4a", 0, 0.1706, 0.7289], ["P", "4a", 0, 0.4415, 0.7992]], "relaxed_in": "r²SCAN+rVV10", "starting_structure": "a calculated one, made by putting other elements into a structure from the Materials Project or the Crystallography Open Database and relaxing it with the learned potential PET-OMat"}, "values": {"electron_frohlich_coupling": 0.955, "electron_polaron_binding_meV": 34, "electron_polaron_mass_m_e": 0.48, "hole_frohlich_coupling": 1.31, "hole_polaron_binding_meV": 48, "hole_polaron_mass_m_e": 1.1, "mean_longitudinal_polar_phonon_meV": 36}, "ground_state": {"method": "r²SCAN+rVV10", "program": "dft", "energy_above_hull_meV_per_atom": 0, "magnetic_order": "none"}, "notes_on_the_results": {"notes": ["ε∞ is 6.87 and ε₀ is 13.5, and 1/ε∞ − 1/ε₀, as a mean over directions, is 0.0715. The longitudinal polar modes that screen most lie between 24 and 45 meV.", "Electrons, at the zone-boundary point k = (0, 1, 0): the conductivity mass is 0.39, and α uses ⟨√m⟩² = 0.46. Summed over the polar modes, α is 0.96, and with a mean phonon of 36 meV the length √(ħ/2mω) is 15.3 Å. The polaron is bound by 34.5 meV, and its mass is 0.48. With the band's anisotropy, the coupling adds to the polaron's mass, to first order, as α = 1.14 would in a round band. By direction and band, the masses run from about 0.19 to 0.88 or more, so one mass stands for them only roughly.", "Holes, at Γ: the conductivity mass is 0.85, and α uses ⟨√m⟩² = 0.86. Summed over the polar modes, α is 1.31, and with a mean phonon of 36 meV the length √(ħ/2mω) is 11.1 Å. The polaron is bound by 47.6 meV, and its mass is 1.1. With the band's anisotropy, the coupling adds to the polaron's mass, to first order, as α = 1.52 would in a round band. By direction and band, the masses run from about 0.37 to 1.7 or more, so one mass stands for them only roughly.", "Each band within 0.12 eV of an edge is calculated out to 0.4 Å⁻¹ from it, and interpolated smoothly between the calculated directions. The conductivity mass is from the carriers' mean squared speed in those bands, by Boltzmann's weights. Their kT is set to two fifths of the phonons' energy, so that a parabolic band's current would be carried at that energy.", "For the coupling and the range of masses, a band is taken as a parabola in each direction, which understates α and the polaron's mass where it flattens further out. Where it doesn't reach the phonons' energy, the parabola is fitted where it comes nearest to that, and is rough. In the coupling, a split-off band counts by its Boltzmann factor at 300 K, or is left out if it's over 0.04 eV away and flat in some direction. A polaron's mass is the conductivity mass times the factor that Feynman's whole solution gives for the ellipsoid that best fits its band."]}, "run_times": {"this_property": ["r²SCAN+rVV10 finite-difference Γ-point phonons with their ground state (10 atoms, 60 k-points): 72 s on 16 vCPUs (Intel Xeon).", "r²SCAN DFPT permittivity and Born charges with their ground state (10 atoms, 60 k-points, 300-point k-mesh for the density and further k-points of its own for the field's response): 60 s on 16 vCPUs (AMD EPYC).", "r²SCAN+rVV10 single point with band energies, 2 runs (10 atoms, 40 k-points, bands at 56 k-points): 7 to 11 s each on 16 vCPUs.", "Together these used 40 vCPU-minutes."]}}